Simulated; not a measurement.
{"formula": "SrZrAs2", "space_group": "R-3m", "property": "band gap", "method": {"name": "HSE06, without phonons or spin–orbit coupling", "program": "dft", "known_error": "In our tests HSE06 closed several narrow gaps, of up to 0.3 eV, and an optical one of 0.75 eV. A zero can also be false where the real crystal has a lower symmetry."}, "structure": {"cell": {"a": 4.025, "c": 21.128}, "sites": [["Sr", "3a", 0, 0, 0], ["Zr", "3b", 0, 0, 0.5], ["As", "6c", 0, 0, 0.2379]], "relaxed_in": "r²SCAN+rVV10", "starting_structure": "a calculated one from the Alexandria database"}, "values": {"band_gap_eV": 0.0}, "ground_state": {"method": "r²SCAN+rVV10", "program": "dft", "energy_above_hull_meV_per_atom": 0, "band_gap_eV": 0.0, "magnetic_order": "none"}, "run_times": {"this_property": ["HSE06 single point with band energies (4 atoms, 196 k-points, bands at 1 k-point): 35 s on 16 vCPUs (AMD EPYC)."]}}